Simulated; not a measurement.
{"formula": "YAgGa", "space_group": "P-62m", "property": "Bader charges", "method": {"name": "r²SCAN, with Bader's analysis of the density", "program": "our DFT code", "known_error": "In our tests on over 100 crystals, our DFT code's and VASP's mean charges of an element differed by 0.01 e in the median, and by about 0.3 e at most, in perchlorates, where our DFT code's match a calculation with all the electrons."}, "notes": ["Sites are numbered by element in the order of the structure's list, and are given only where an element's atoms differ by 0.05 e or more.", "A Bader charge is not an oxidation state: in a salt it's usually smaller, and in an alloy it also counts how the atoms share the space.", "Our own script averages the atoms' charges, and gives any maximum of the density on a bond between two like atoms of a non-metal or metalloid to those atoms.", "Electrons between the atoms, as in an electride, count as an atom's unless the density has a maximum there."], "caution": "The crystal's structure or ground state is in some doubt; see the notes after the results.", "values": {"mean_charges_e": {"Y": 1.63, "Ag": -0.75, "Ga": -0.88}, "charges_of_unlike_sites_e": {"Ga1": -0.39, "Ga2": -1.13}, "mean_basin_volumes_Å3": {"Y": 16.5, "Ag": 23.3, "Ga": 22.8}}, "structure": {"cell": {"a": 7.155, "c": 4.233}, "sites": [["Y", "3f", 0.4219, 0, 0], ["Ag", "3g", 0.7567, 0, 0.5], ["Ga", "1a", 0, 0, 0], ["Ga", "2d", "1/3", "2/3", 0.5]], "relaxed_in": "r²SCAN", "starting_structure": "a calculated one from the Alexandria database"}, "ground_state": {"method": "r²SCAN", "program": "our DFT code", "energy_above_hull_meV_per_atom": 32, "magnetic_order": "none"}, "notes_on_the_results": {"notes": ["The remaining notes are on the crystal's structure and ground state.", "The crystal lies 32 meV per atom above another structure of this formula, one built by analogy with a form of CeAgGa, in space group Imm2."]}, "run_times": {"this_property": ["Our DFT code, r²SCAN single point with Bader charges (9 atoms, 588 k-points): 57 s on 4 vCPUs (Intel Xeon)."]}}